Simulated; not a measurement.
{"material": "amorphous Zr₀.₈Ta₀.₂O₂.₁ on GaN", "family": "amorphous insulators on GaN and silicon carbide", "design": {"channel": "GaN", "host": "Zr", "guest": "Ta", "share": 0.2, "nitrogen": 0}, "what": "one periodic stack of amorphous Zr₀.₈Ta₀.₂O₂.₁ and GaN(0001), with two interfaces", "formula": "Ga120Ta6Zr24H18N120O72", "method": "Quenched from the melt with the learned potential PET-MAD, and partly relaxed in r²SCAN with the channel's inner planes held. The barriers use this stack's line-up, HSE06 edges for the channel, and dielectric-dependent PBE0 edges for the vibrating glass. The channel is two mirrored halves, whose backs are capped with hydrogen and face each other across a gap.", "check_against_measurements": {"summary": "Barriers for holes were compared with 18 photoemission values from three groups, mostly of simple oxides on GaN. A change of insulator within one group's values was 0.63 eV off, against 1.03 eV for predicting no change, but among the metal oxides alone it was hardly better than predicting no change. Barriers for electrons failed the same check (1.6 eV off, no better than no change), and oxynitrides, the interface's own dipole and the other properties are unchecked.", "properties": {"barrier for holes": {"bar": "missed, with an error in a change of 0.63 eV, where 0.5 was allowed and predicting no change gives 1.03", "least_change_taken_as_resolved": "0.65 eV"}}, "failed": {"barrier for electrons": "an error in a change of 1.63 eV, against a bar of 0.50 and 1.60 for predicting no change"}}, "known_limit": "Against 12 measured cases on GaN and SiC, ten of this method's conduction edges were within about 0.8 eV, as often high as low. MgO's was about 3 eV too low, and that of an oxide of Al and Ti 1.5 eV too high. So a change in the barrier for electrons between insulators was no better than predicting none.", "caveats": ["By our own rule, a cell is partly crystallised if its cations' strongest Bragg peak is over half a perfect crystal's. Glassy ones have 0.15 to 0.4 of it, and some lie between.", "The hybrid's gaps of these glasses can miss those of real films by about 2 eV either way. Silica's is 9.9 eV against a measured 8.9 (Afanas'ev and Stesmans, 2000), and MgO's barriers on GaN are 2.3 eV for holes and 0.1 for electrons, against a measured 1.2 and 2.8 (Supardan and colleagues, 2019)."], "against_photoemission": "This very pair wasn't compared. In the check's ZrO₂ on GaN, the insulator's conduction edge over the channel's valence edge is 0.32 eV below one group's measured value, and the barrier for holes is 0.75 eV above one group's measured value. This design may miss by another amount.", "quench_ps": 13.8, "partly_crystallised": false, "strongest_bragg_peak_of_the_cations": 0.285, "barriers_ev": {"electrons": 1.208, "holes": 1.186}, "r2scan_gap_at_one_k_point_ev": 2.391, "largest_force_left_ev_angstrom": 0.117, "structure_from_learned_potential": {"lattice_angstrom": [[9.567, 5.524, 0.0], [-9.567, 5.524, 0.0], [0.0, 0.0, 43.944]], "sites_fractional": [["Ga", 0.9945, 0.4998, 0.6377], ["Ga", 0.1621, 0.8326, 0.6371], ["Ga", 0.9961, 0.9981, 0.6387], ["Ga", 0.1606, 0.3335, 0.6391], ["Ga", 0.3235, 0.6627, 0.6396], ["Ga", 0.3333, 0.1662, 0.6378], ["Ga", 0.4967, 0.5009, 0.6386], ["Ga", 0.6641, 0.8313, 0.6386], ["Ga", 0.4981, 0.0049, 0.6406], ["Ga", 0.6617, 0.3311, 0.6393], ["Ga", 0.8303, 0.6674, 0.638], ["Ga", 0.8333, 0.1671, 0.6366], ["N", 0.1621, 0.6661, 0.6237], ["N", 0.3323, 0.9986, 0.6236], ["N", 0.1642, 0.167, 0.6251], ["N", 0.3282, 0.4991, 0.6241], ["N", 0.4947, 0.8331, 0.6263], ["N", 0.4976, 0.3344, 0.6243], ["N", 0.664, 0.6666, 0.6236], ["N", 0.8306, 0.9965, 0.6233], ["N", 0.6641, 0.1673, 0.6239], ["N", 0.8271, 0.4986, 0.6241], ["N", 0.9956, 0.8325, 0.6231], ["N", 0.9969, 0.3352, 0.6229], ["Ga", 0.1664, 0.6665, 0.5794], ["Ga", 0.3339, 0.9998, 0.5794], ["Ga", 0.1662, 0.1669, 0.58], ["Ga", 0.3326, 0.4999, 0.5798], ["Ga", 0.4991, 0.8336, 0.5806], ["Ga", 0.5001, 0.3338, 0.5797], ["Ga", 0.6665, 0.6668, 0.5794], ["Ga", 0.8331, 0.999, 0.5793], ["Ga", 0.666, 0.1668, 0.5796], ["Ga", 0.8323, 0.4996, 0.5796], ["Ga", 0.9992, 0.8332, 0.5791], ["Ga", 0.9999, 0.3338, 0.5791], ["N", 0.0, 0.5, 0.5648], ["N", 0.1667, 0.8333, 0.5648], ["N", 0.0, 0.0, 0.5648], ["N", 0.1667, 0.3333, 0.5648], ["N", 0.3333, 0.6667, 0.5648], ["N", 0.3333, 0.1667, 0.5648], ["N", 0.5, 0.5, 0.5648], ["N", 0.6667, 0.8333, 0.5648], ["N", 0.5, 0.0, 0.5648], ["N", 0.6667, 0.3333, 0.5648], ["N", 0.8333, 0.6667, 0.5648], ["N", 0.8333, 0.1667, 0.5648], ["Ga", 0.0, 0.5, 0.5203], ["Ga", 0.1667, 0.8333, 0.5203], ["Ga", 0.0, 0.0, 0.5203], ["Ga", 0.1667, 0.3333, 0.5203], ["Ga", 0.3333, 0.6667, 0.5203], ["Ga", 0.3333, 0.1667, 0.5203], ["Ga", 0.5, 0.5, 0.5203], ["Ga", 0.6667, 0.8333, 0.5203], ["Ga", 0.5, 0.0, 0.5203], ["Ga", 0.6667, 0.3333, 0.5203], ["Ga", 0.8333, 0.6667, 0.5203], ["Ga", 0.8333, 0.1667, 0.5203], ["N", 0.1667, 0.6667, 0.5057], ["N", 0.3333, 1.0, 0.5057], ["N", 0.1667, 0.1667, 0.5057], ["N", 0.3333, 0.5, 0.5057], ["N", 0.5, 0.8333, 0.5057], ["N", 0.5, 0.3333, 0.5057], ["N", 0.6667, 0.6667, 0.5057], ["N", 0.8333, 1.0, 0.5057], ["N", 0.6667, 0.1667, 0.5057], ["N", 0.8333, 0.5, 0.5057], ["N", 0.0, 0.8333, 0.5057], ["N", 1.0, 0.3333, 0.5057], ["Ga", 0.1667, 0.6667, 0.4612], ["Ga", 0.3333, 1.0, 0.4612], ["Ga", 0.1667, 0.1667, 0.4612], ["Ga", 0.3333, 0.5, 0.4612], ["Ga", 0.5, 0.8333, 0.4612], ["Ga", 0.5, 0.3333, 0.4612], ["Ga", 0.6667, 0.6667, 0.4612], ["Ga", 0.8333, 1.0, 0.4612], ["Ga", 0.6667, 0.1667, 0.4612], ["Ga", 0.8333, 0.5, 0.4612], ["Ga", 0.0, 0.8333, 0.4612], ["Ga", 1.0, 0.3333, 0.4612], ["N", 0.0, 0.5, 0.4466], ["N", 0.1667, 0.8333, 0.4466], ["N", 0.0, 0.0, 0.4466], ["N", 0.1667, 0.3333, 0.4466], ["N", 0.3333, 0.6667, 0.4466], ["N", 0.3333, 0.1667, 0.4466], ["N", 0.5, 0.5, 0.4466], ["N", 0.6667, 0.8333, 0.4466], ["N", 0.5, 0.0, 0.4466], ["N", 0.6667, 0.3333, 0.4466], ["N", 0.8333, 0.6667, 0.4466], ["N", 0.8333, 0.1667, 0.4466], ["Ga", 0.0, 0.5, 0.4021], ["Ga", 0.1667, 0.8333, 0.4021], ["Ga", 0.0, 0.0, 0.4021], ["Ga", 0.1667, 0.3333, 0.4021], ["Ga", 0.3333, 0.6667, 0.4021], ["Ga", 0.3333, 0.1667, 0.4021], ["Ga", 0.5, 0.5, 0.4021], ["Ga", 0.6667, 0.8333, 0.4021], ["Ga", 0.5, 0.0, 0.4021], ["Ga", 0.6667, 0.3333, 0.4021], ["Ga", 0.8333, 0.6667, 0.4021], ["Ga", 0.8333, 0.1667, 0.4021], ["N", 0.1667, 0.6667, 0.3875], ["N", 0.3333, 1.0, 0.3875], ["N", 0.1667, 0.1667, 0.3875], ["N", 0.3333, 0.5, 0.3875], ["N", 0.5, 0.8333, 0.3875], ["N", 0.5, 0.3333, 0.3875], ["N", 0.6667, 0.6667, 0.3875], ["N", 0.8333, 1.0, 0.3875], ["N", 0.6667, 0.1667, 0.3875], ["N", 0.8333, 0.5, 0.3875], ["N", 0.0, 0.8333, 0.3875], ["N", 1.0, 0.3333, 0.3875], ["H", 0.3333, 1.0, 0.3643], ["H", 0.1667, 0.1667, 0.3643], ["H", 0.3333, 0.5, 0.3643], ["H", 0.5, 0.8333, 0.3643], ["H", 0.6667, 0.6667, 0.3643], ["H", 0.6667, 0.1667, 0.3643], ["H", 0.8333, 0.5, 0.3643], ["H", 0.0, 0.8333, 0.3643], ["H", 1.0, 0.3333, 0.3643], ["Ga", 0.0095, 0.5044, 0.9996], ["Ga", 0.1818, 0.8415, 0.9958], ["Ga", 0.0115, 0.0051, 0.9986], ["Ga", 0.1733, 0.3397, 0.0024], ["Ga", 0.3403, 0.672, 0.9973], ["Ga", 0.3409, 0.1742, 0.0013], ["Ga", 0.5023, 0.5032, 0.0035], ["Ga", 0.6726, 0.8387, 0.9972], ["Ga", 0.5086, 0.0088, 0.0002], ["Ga", 0.6712, 0.3349, 0.0003], ["Ga", 0.8396, 0.6704, 0.0076], ["Ga", 0.84, 0.1734, 0.9996], ["N", 0.1755, 0.6747, 0.0131], ["N", 0.3392, 0.0054, 0.0145], ["N", 0.173, 0.1726, 0.0153], ["N", 0.3389, 0.5093, 0.016], ["N", 0.5059, 0.8378, 0.0132], ["N", 0.5079, 0.3387, 0.016], ["N", 0.6732, 0.6729, 0.015], ["N", 0.8411, 0.0033, 0.0123], ["N", 0.6733, 0.172, 0.0156], ["N", 0.8401, 0.5025, 0.0141], ["N", 0.0103, 0.8352, 0.0137], ["N", 0.0048, 0.338, 0.0156], ["Ga", 0.1688, 0.6687, 0.0579], ["Ga", 0.3339, 0.0001, 0.0587], ["Ga", 0.1676, 0.1676, 0.0592], ["Ga", 0.3333, 0.5019, 0.0597], ["Ga", 0.5003, 0.8333, 0.058], ["Ga", 0.5008, 0.3333, 0.0597], ["Ga", 0.6664, 0.6682, 0.0599], ["Ga", 0.8342, 0.0004, 0.0578], ["Ga", 0.6673, 0.1668, 0.0593], ["Ga", 0.8342, 0.4983, 0.0596], ["Ga", 0.0041, 0.8358, 0.0591], ["Ga", 0.0001, 0.3336, 0.0593], ["N", 0.0, 0.5, 0.0737], ["N", 0.1667, 0.8333, 0.0737], ["N", 0.0, 0.0, 0.0737], ["N", 0.1667, 0.3333, 0.0737], ["N", 0.3333, 0.6667, 0.0737], ["N", 0.3333, 0.1667, 0.0737], ["N", 0.5, 0.5, 0.0737], ["N", 0.6667, 0.8333, 0.0737], ["N", 0.5, 0.0, 0.0737], ["N", 0.6667, 0.3333, 0.0737], ["N", 0.8333, 0.6667, 0.0737], ["N", 0.8333, 0.1667, 0.0737], ["Ga", 0.0, 0.5, 0.1182], ["Ga", 0.1667, 0.8333, 0.1182], ["Ga", 0.0, 0.0, 0.1182], ["Ga", 0.1667, 0.3333, 0.1182], ["Ga", 0.3333, 0.6667, 0.1182], ["Ga", 0.3333, 0.1667, 0.1182], ["Ga", 0.5, 0.5, 0.1182], ["Ga", 0.6667, 0.8333, 0.1182], ["Ga", 0.5, 0.0, 0.1182], ["Ga", 0.6667, 0.3333, 0.1182], ["Ga", 0.8333, 0.6667, 0.1182], ["Ga", 0.8333, 0.1667, 0.1182], ["N", 0.1667, 0.6667, 0.1328], ["N", 0.3333, 1.0, 0.1328], ["N", 0.1667, 0.1667, 0.1328], ["N", 0.3333, 0.5, 0.1328], ["N", 0.5, 0.8333, 0.1328], ["N", 0.5, 0.3333, 0.1328], ["N", 0.6667, 0.6667, 0.1328], ["N", 0.8333, 1.0, 0.1328], ["N", 0.6667, 0.1667, 0.1328], ["N", 0.8333, 0.5, 0.1328], ["N", 0.0, 0.8333, 0.1328], ["N", 1.0, 0.3333, 0.1328], ["Ga", 0.1667, 0.6667, 0.1773], ["Ga", 0.3333, 1.0, 0.1773], ["Ga", 0.1667, 0.1667, 0.1773], ["Ga", 0.3333, 0.5, 0.1773], ["Ga", 0.5, 0.8333, 0.1773], ["Ga", 0.5, 0.3333, 0.1773], ["Ga", 0.6667, 0.6667, 0.1773], ["Ga", 0.8333, 1.0, 0.1773], ["Ga", 0.6667, 0.1667, 0.1773], ["Ga", 0.8333, 0.5, 0.1773], ["Ga", 0.0, 0.8333, 0.1773], ["Ga", 1.0, 0.3333, 0.1773], ["N", 0.0, 0.5, 0.1919], ["N", 0.1667, 0.8333, 0.1919], ["N", 0.0, 0.0, 0.1919], ["N", 0.1667, 0.3333, 0.1919], ["N", 0.3333, 0.6667, 0.1919], ["N", 0.3333, 0.1667, 0.1919], ["N", 0.5, 0.5, 0.1919], ["N", 0.6667, 0.8333, 0.1919], ["N", 0.5, 0.0, 0.1919], ["N", 0.6667, 0.3333, 0.1919], ["N", 0.8333, 0.6667, 0.1919], ["N", 0.8333, 0.1667, 0.1919], ["Ga", 0.0, 0.5, 0.2364], ["Ga", 0.1667, 0.8333, 0.2364], ["Ga", 0.0, 0.0, 0.2364], ["Ga", 0.1667, 0.3333, 0.2364], ["Ga", 0.3333, 0.6667, 0.2364], ["Ga", 0.3333, 0.1667, 0.2364], ["Ga", 0.5, 0.5, 0.2364], ["Ga", 0.6667, 0.8333, 0.2364], ["Ga", 0.5, 0.0, 0.2364], ["Ga", 0.6667, 0.3333, 0.2364], ["Ga", 0.8333, 0.6667, 0.2364], ["Ga", 0.8333, 0.1667, 0.2364], ["N", 0.1667, 0.6667, 0.251], ["N", 0.3333, 1.0, 0.251], ["N", 0.1667, 0.1667, 0.251], ["N", 0.3333, 0.5, 0.251], ["N", 0.5, 0.8333, 0.251], ["N", 0.5, 0.3333, 0.251], ["N", 0.6667, 0.6667, 0.251], ["N", 0.8333, 1.0, 0.251], ["N", 0.6667, 0.1667, 0.251], ["N", 0.8333, 0.5, 0.251], ["N", 0.0, 0.8333, 0.251], ["N", 1.0, 0.3333, 0.251], ["H", 0.3333, 1.0, 0.2742], ["H", 0.1667, 0.1667, 0.2742], ["H", 0.3333, 0.5, 0.2742], ["H", 0.5, 0.8333, 0.2742], ["H", 0.6667, 0.6667, 0.2742], ["H", 0.6667, 0.1667, 0.2742], ["H", 0.8333, 0.5, 0.2742], ["H", 0.0, 0.8333, 0.2742], ["H", 1.0, 0.3333, 0.2742], ["O", 0.0115, 0.5369, 0.8415], ["Zr", 0.3396, 0.3769, 0.8226], ["Zr", 0.217, 0.033, 0.812], ["O", 0.6534, 0.8057, 0.9562], ["O", 0.4834, 0.8814, 0.7884], ["O", 0.6608, 0.828, 0.6819], ["Zr", 0.6456, 0.862, 0.7696], ["O", 0.7604, 0.0797, 0.7806], ["O", 0.9024, 0.0594, 0.8726], ["Zr", 0.7446, 0.2461, 0.9274], ["O", 0.6667, 0.2494, 0.8427], ["O", 0.3412, 0.1457, 0.6795], ["O", 0.8273, 0.6649, 0.6807], ["O", 0.2802, 0.6913, 0.8324], ["Zr", 0.695, 0.9549, 0.8737], ["O", 0.2424, 0.8755, 0.9543], ["O", 0.0376, 0.9143, 0.7337], ["O", 0.7424, 0.7875, 0.8662], ["Zr", 0.499, 0.1808, 0.7171], ["O", 0.5238, 0.3935, 0.8412], ["Zr", 0.1167, 0.4663, 0.708], ["O", 0.597, 0.5487, 0.9084], ["Zr", 0.8102, 0.4225, 0.8221], ["O", 0.2666, 0.1939, 0.8492], ["O", 0.5063, 0.8458, 0.7328], ["O", 0.8088, 0.5645, 0.8565], ["O", 0.0416, 0.2868, 0.745], ["O", 0.2434, 0.4492, 0.7921], ["Ta", 0.6454, 0.5448, 0.7629], ["Zr", 0.9581, 0.9053, 0.8725], ["O", 0.406, 0.0726, 0.8292], ["O", 0.3451, 0.6733, 0.9532], ["O", 0.2998, 0.1892, 0.7312], ["O", 0.2212, 0.6743, 0.7594], ["O", 0.7171, 0.2875, 0.7849], ["O", 0.0402, 0.9131, 0.8331], ["O", 0.6203, 0.3935, 0.7362], ["O", 0.0691, 0.9978, 0.9606], ["O", 0.1296, 0.3437, 0.68], ["O", 0.9287, 0.4384, 0.7341], ["Zr", 0.5863, 0.0959, 0.8056], ["Zr", 0.5232, 0.369, 0.9322], ["O", 0.5336, 0.03, 0.9588], ["Zr", 0.6643, 0.6169, 0.8379], ["O", 0.3181, 0.9593, 0.7222], ["Zr", 0.3276, 0.6169, 0.8677], ["Zr", 0.4653, 0.6522, 0.705], ["O", 0.4867, 0.7787, 0.896], ["O", 0.6716, 0.3449, 0.9581], ["O", 0.1645, 0.6181, 0.8963], ["Zr", 0.5193, 0.6501, 0.9306], ["O", 0.8382, 0.2063, 0.9594], ["Zr", 0.6859, 0.0193, 0.7029], ["Ta", 0.3498, 0.8773, 0.7579], ["O", 0.1494, 0.8483, 0.6782], ["Zr", 0.1756, 0.2656, 0.8883], ["O", 0.3589, 0.0073, 0.9009], ["Zr", 0.8495, 0.8207, 0.713], ["Ta", 0.1536, 0.4803, 0.9339], ["O", 0.4963, 0.5295, 0.6794], ["Zr", 0.2463, 0.3141, 0.7531], ["O", 0.5285, 0.0404, 0.683], ["Ta", 0.8593, 0.2673, 0.7602], ["O", 0.002, 0.7641, 0.8945], ["O", 0.3167, 0.4925, 0.9076], ["O", 0.6334, 0.9846, 0.8362], ["O", 0.2962, 0.6423, 0.6825], ["O", 0.4683, 0.5888, 0.8421], ["O", 0.2089, 0.4002, 0.8531], ["O", 0.0382, 0.5204, 0.9583], ["Zr", 0.8131, 0.4954, 0.706], ["O", 0.962, 0.4007, 0.7941], ["O", 0.6168, 0.6802, 0.7391], ["O", 0.8763, 0.4352, 0.9048], ["O", 0.7407, 0.5396, 0.7993], ["O", 0.1865, 0.3743, 0.9617], ["O", 0.644, 0.055, 0.9054], ["O", 0.6552, 0.3353, 0.6822], ["O", 0.9837, 0.5084, 0.6799], ["Zr", 0.1629, 0.568, 0.7994], ["O", 0.79, 0.9494, 0.7344], ["O", 0.0038, 0.9811, 0.6812], ["O", 0.3058, 0.4946, 0.7293], ["O", 0.1027, 0.0563, 0.8997], ["O", 0.2207, 0.1984, 0.7922], ["O", 0.8352, 0.1422, 0.6771], ["O", 0.4573, 0.4314, 0.7767], ["O", 0.8257, 0.6445, 0.7383], ["O", 0.6712, 0.7219, 0.796], ["Ta", 0.1755, 0.9959, 0.7027], ["O", 0.596, 0.2789, 0.902], ["O", 0.2237, 0.8933, 0.7844], ["Zr", 0.4665, 0.2122, 0.8661], ["Zr", 0.2233, 0.0369, 0.9327], ["O", 0.4935, 0.5001, 0.9621], ["O", 0.7089, 0.1854, 0.7293], ["O", 0.3657, 0.1946, 0.9596], ["Ta", 0.9785, 0.5909, 0.8814], ["Zr", 0.4241, 0.9036, 0.9265], ["O", 0.047, 0.3195, 0.9094], ["O", 0.482, 0.089, 0.7628], ["O", 0.3519, 0.2593, 0.9039]]}, "structure_after_r2scan": {"lattice_angstrom": [[9.567, 5.524, 0.0], [-9.567, 5.524, 0.0], [0.0, 0.0, 43.944]], "sites_fractional": [["Ga", 0.9919, 0.4962, 0.6377], ["Ga", 0.1608, 0.8297, 0.6364], ["Ga", 0.9918, 0.9915, 0.6393], ["Ga", 0.1569, 0.3285, 0.6394], ["Ga", 0.3193, 0.6572, 0.6396], ["Ga", 0.3319, 0.161, 0.6398], ["Ga", 0.4933, 0.4955, 0.6385], ["Ga", 0.6605, 0.8247, 0.6383], ["Ga", 0.4955, 0.9977, 0.6397], ["Ga", 0.6589, 0.3251, 0.6383], ["Ga", 0.8278, 0.6618, 0.6374], ["Ga", 0.8301, 0.1617, 0.637], ["N", 0.1594, 0.662, 0.6235], ["N", 0.3316, 0.9965, 0.6235], ["N", 0.1621, 0.1615, 0.6263], ["N", 0.3248, 0.4942, 0.6242], ["N", 0.4916, 0.8267, 0.6259], ["N", 0.494, 0.3289, 0.6245], ["N", 0.6609, 0.6609, 0.6234], ["N", 0.8278, 0.9915, 0.6235], ["N", 0.6617, 0.1614, 0.6236], ["N", 0.8246, 0.4936, 0.6236], ["N", 0.9925, 0.8281, 0.6228], ["N", 0.9933, 0.3305, 0.6231], ["Ga", 0.1661, 0.666, 0.5793], ["Ga", 0.334, 0.0002, 0.5795], ["Ga", 0.1663, 0.1661, 0.5806], ["Ga", 0.332, 0.4993, 0.5799], ["Ga", 0.4986, 0.8326, 0.5804], ["Ga", 0.4991, 0.3328, 0.5798], ["Ga", 0.6661, 0.6661, 0.5793], ["Ga", 0.833, 0.9986, 0.5794], ["Ga", 0.666, 0.166, 0.5795], ["Ga", 0.8322, 0.4992, 0.5794], ["Ga", 0.9987, 0.8329, 0.5791], ["Ga", 0.9995, 0.3332, 0.5792], ["N", 0.0, 0.5, 0.5648], ["N", 0.1667, 0.8333, 0.5648], ["N", 0.0, 0.0, 0.5648], ["N", 0.1667, 0.3333, 0.5648], ["N", 0.3333, 0.6667, 0.5648], ["N", 0.3333, 0.1667, 0.5648], ["N", 0.5, 0.5, 0.5648], ["N", 0.6667, 0.8333, 0.5648], ["N", 0.5, 0.0, 0.5648], ["N", 0.6667, 0.3333, 0.5648], ["N", 0.8333, 0.6667, 0.5648], ["N", 0.8333, 0.1667, 0.5648], ["Ga", 0.0, 0.5, 0.5203], ["Ga", 0.1667, 0.8333, 0.5203], ["Ga", 0.0, 0.0, 0.5203], ["Ga", 0.1667, 0.3333, 0.5203], ["Ga", 0.3333, 0.6667, 0.5203], ["Ga", 0.3333, 0.1667, 0.5203], ["Ga", 0.5, 0.5, 0.5203], ["Ga", 0.6667, 0.8333, 0.5203], ["Ga", 0.5, 0.0, 0.5203], ["Ga", 0.6667, 0.3333, 0.5203], ["Ga", 0.8333, 0.6667, 0.5203], ["Ga", 0.8333, 0.1667, 0.5203], ["N", 0.1667, 0.6667, 0.5057], ["N", 0.3333, 1.0, 0.5057], ["N", 0.1667, 0.1667, 0.5057], ["N", 0.3333, 0.5, 0.5057], ["N", 0.5, 0.8333, 0.5057], ["N", 0.5, 0.3333, 0.5057], ["N", 0.6667, 0.6667, 0.5057], ["N", 0.8333, 1.0, 0.5057], ["N", 0.6667, 0.1667, 0.5057], ["N", 0.8333, 0.5, 0.5057], ["N", 0.0, 0.8333, 0.5057], ["N", 1.0, 0.3333, 0.5057], ["Ga", 0.1667, 0.6667, 0.4612], ["Ga", 0.3333, 1.0, 0.4612], ["Ga", 0.1667, 0.1667, 0.4612], ["Ga", 0.3333, 0.5, 0.4612], ["Ga", 0.5, 0.8333, 0.4612], ["Ga", 0.5, 0.3333, 0.4612], ["Ga", 0.6667, 0.6667, 0.4612], ["Ga", 0.8333, 1.0, 0.4612], ["Ga", 0.6667, 0.1667, 0.4612], ["Ga", 0.8333, 0.5, 0.4612], ["Ga", 0.0, 0.8333, 0.4612], ["Ga", 1.0, 0.3333, 0.4612], ["N", 0.0, 0.5, 0.4466], ["N", 0.1667, 0.8333, 0.4466], ["N", 0.0, 0.0, 0.4466], ["N", 0.1667, 0.3333, 0.4466], ["N", 0.3333, 0.6667, 0.4466], ["N", 0.3333, 0.1667, 0.4466], ["N", 0.5, 0.5, 0.4466], ["N", 0.6667, 0.8333, 0.4466], ["N", 0.5, 0.0, 0.4466], ["N", 0.6667, 0.3333, 0.4466], ["N", 0.8333, 0.6667, 0.4466], ["N", 0.8333, 0.1667, 0.4466], ["Ga", 0.0, 0.5, 0.4021], ["Ga", 0.1667, 0.8333, 0.4021], ["Ga", 0.0, 0.0, 0.4021], ["Ga", 0.1667, 0.3333, 0.4021], ["Ga", 0.3333, 0.6667, 0.4021], ["Ga", 0.3333, 0.1667, 0.4021], ["Ga", 0.5, 0.5, 0.4021], ["Ga", 0.6667, 0.8333, 0.4021], ["Ga", 0.5, 0.0, 0.4021], ["Ga", 0.6667, 0.3333, 0.4021], ["Ga", 0.8333, 0.6667, 0.4021], ["Ga", 0.8333, 0.1667, 0.4021], ["N", 0.1667, 0.6667, 0.3875], ["N", 0.3333, 1.0, 0.3875], ["N", 0.1667, 0.1667, 0.3875], ["N", 0.3333, 0.5, 0.3875], ["N", 0.5, 0.8333, 0.3875], ["N", 0.5, 0.3333, 0.3875], ["N", 0.6667, 0.6667, 0.3875], ["N", 0.8333, 1.0, 0.3875], ["N", 0.6667, 0.1667, 0.3875], ["N", 0.8333, 0.5, 0.3875], ["N", 0.0, 0.8333, 0.3875], ["N", 1.0, 0.3333, 0.3875], ["H", 0.3333, 1.0, 0.3643], ["H", 0.1667, 0.1667, 0.3643], ["H", 0.3333, 0.5, 0.3643], ["H", 0.5, 0.8333, 0.3643], ["H", 0.6667, 0.6667, 0.3643], ["H", 0.6667, 0.1667, 0.3643], ["H", 0.8333, 0.5, 0.3643], ["H", 0.0, 0.8333, 0.3643], ["H", 1.0, 0.3333, 0.3643], ["Ga", 0.0104, 0.5037, 0.9985], ["Ga", 0.1809, 0.8402, 0.9968], ["Ga", 0.0102, 0.0056, 0.9985], ["Ga", 0.1724, 0.3391, 0.0028], ["Ga", 0.3427, 0.6772, 0.9976], ["Ga", 0.3391, 0.1728, 0.0014], ["Ga", 0.5015, 0.5024, 0.0032], ["Ga", 0.6733, 0.838, 0.9966], ["Ga", 0.5089, 0.0098, 0.9999], ["Ga", 0.6677, 0.3363, 0.9994], ["Ga", 0.8395, 0.6709, 0.0069], ["Ga", 0.84, 0.1749, 0.9995], ["N", 0.1748, 0.6735, 0.0132], ["N", 0.3398, 0.0052, 0.0146], ["N", 0.1721, 0.1716, 0.0155], ["N", 0.3386, 0.5107, 0.0154], ["N", 0.5095, 0.8416, 0.0135], ["N", 0.5055, 0.3381, 0.0161], ["N", 0.6725, 0.672, 0.0149], ["N", 0.8402, 0.0039, 0.0122], ["N", 0.6728, 0.1741, 0.0151], ["N", 0.84, 0.5024, 0.0131], ["N", 0.01, 0.836, 0.0137], ["N", 0.0045, 0.3385, 0.0157], ["Ga", 0.1684, 0.6681, 0.0579], ["Ga", 0.3342, 0.0002, 0.0587], ["Ga", 0.1673, 0.1672, 0.0593], ["Ga", 0.3333, 0.5021, 0.0594], ["Ga", 0.5011, 0.8343, 0.0581], ["Ga", 0.5006, 0.3332, 0.0597], ["Ga", 0.6662, 0.6681, 0.0597], ["Ga", 0.834, 0.0005, 0.0576], ["Ga", 0.6671, 0.1671, 0.0589], ["Ga", 0.8342, 0.4982, 0.059], ["Ga", 0.0038, 0.8357, 0.0591], ["Ga", 0.9999, 0.3337, 0.0593], ["N", 0.0, 0.5, 0.0737], ["N", 0.1667, 0.8333, 0.0737], ["N", 0.0, 0.0, 0.0737], ["N", 0.1667, 0.3333, 0.0737], ["N", 0.3333, 0.6667, 0.0737], ["N", 0.3333, 0.1667, 0.0737], ["N", 0.5, 0.5, 0.0737], ["N", 0.6667, 0.8333, 0.0737], ["N", 0.5, 0.0, 0.0737], ["N", 0.6667, 0.3333, 0.0737], ["N", 0.8333, 0.6667, 0.0737], ["N", 0.8333, 0.1667, 0.0737], ["Ga", 0.0, 0.5, 0.1182], ["Ga", 0.1667, 0.8333, 0.1182], ["Ga", 0.0, 0.0, 0.1182], ["Ga", 0.1667, 0.3333, 0.1182], ["Ga", 0.3333, 0.6667, 0.1182], ["Ga", 0.3333, 0.1667, 0.1182], ["Ga", 0.5, 0.5, 0.1182], ["Ga", 0.6667, 0.8333, 0.1182], ["Ga", 0.5, 0.0, 0.1182], ["Ga", 0.6667, 0.3333, 0.1182], ["Ga", 0.8333, 0.6667, 0.1182], ["Ga", 0.8333, 0.1667, 0.1182], ["N", 0.1667, 0.6667, 0.1328], ["N", 0.3333, 1.0, 0.1328], ["N", 0.1667, 0.1667, 0.1328], ["N", 0.3333, 0.5, 0.1328], ["N", 0.5, 0.8333, 0.1328], ["N", 0.5, 0.3333, 0.1328], ["N", 0.6667, 0.6667, 0.1328], ["N", 0.8333, 1.0, 0.1328], ["N", 0.6667, 0.1667, 0.1328], ["N", 0.8333, 0.5, 0.1328], ["N", 0.0, 0.8333, 0.1328], ["N", 1.0, 0.3333, 0.1328], ["Ga", 0.1667, 0.6667, 0.1773], ["Ga", 0.3333, 1.0, 0.1773], ["Ga", 0.1667, 0.1667, 0.1773], ["Ga", 0.3333, 0.5, 0.1773], ["Ga", 0.5, 0.8333, 0.1773], ["Ga", 0.5, 0.3333, 0.1773], ["Ga", 0.6667, 0.6667, 0.1773], ["Ga", 0.8333, 1.0, 0.1773], ["Ga", 0.6667, 0.1667, 0.1773], ["Ga", 0.8333, 0.5, 0.1773], ["Ga", 0.0, 0.8333, 0.1773], ["Ga", 1.0, 0.3333, 0.1773], ["N", 0.0, 0.5, 0.1919], ["N", 0.1667, 0.8333, 0.1919], ["N", 0.0, 0.0, 0.1919], ["N", 0.1667, 0.3333, 0.1919], ["N", 0.3333, 0.6667, 0.1919], ["N", 0.3333, 0.1667, 0.1919], ["N", 0.5, 0.5, 0.1919], ["N", 0.6667, 0.8333, 0.1919], ["N", 0.5, 0.0, 0.1919], ["N", 0.6667, 0.3333, 0.1919], ["N", 0.8333, 0.6667, 0.1919], ["N", 0.8333, 0.1667, 0.1919], ["Ga", 0.0, 0.5, 0.2364], ["Ga", 0.1667, 0.8333, 0.2364], ["Ga", 0.0, 0.0, 0.2364], ["Ga", 0.1667, 0.3333, 0.2364], ["Ga", 0.3333, 0.6667, 0.2364], ["Ga", 0.3333, 0.1667, 0.2364], ["Ga", 0.5, 0.5, 0.2364], ["Ga", 0.6667, 0.8333, 0.2364], ["Ga", 0.5, 0.0, 0.2364], ["Ga", 0.6667, 0.3333, 0.2364], ["Ga", 0.8333, 0.6667, 0.2364], ["Ga", 0.8333, 0.1667, 0.2364], ["N", 0.1667, 0.6667, 0.251], ["N", 0.3333, 1.0, 0.251], ["N", 0.1667, 0.1667, 0.251], ["N", 0.3333, 0.5, 0.251], ["N", 0.5, 0.8333, 0.251], ["N", 0.5, 0.3333, 0.251], ["N", 0.6667, 0.6667, 0.251], ["N", 0.8333, 1.0, 0.251], ["N", 0.6667, 0.1667, 0.251], ["N", 0.8333, 0.5, 0.251], ["N", 0.0, 0.8333, 0.251], ["N", 1.0, 0.3333, 0.251], ["H", 0.3333, 1.0, 0.2742], ["H", 0.1667, 0.1667, 0.2742], ["H", 0.3333, 0.5, 0.2742], ["H", 0.5, 0.8333, 0.2742], ["H", 0.6667, 0.6667, 0.2742], ["H", 0.6667, 0.1667, 0.2742], ["H", 0.8333, 0.5, 0.2742], ["H", 0.0, 0.8333, 0.2742], ["H", 1.0, 0.3333, 0.2742], ["O", 0.9803, 0.4968, 0.8414], ["Zr", 0.3099, 0.3404, 0.8236], ["Zr", 0.1917, 0.9955, 0.8111], ["O", 0.6618, 0.7996, 0.9557], ["O", 0.461, 0.8497, 0.7884], ["O", 0.6498, 0.8091, 0.6815], ["Zr", 0.6252, 0.834, 0.7704], ["O", 0.739, 0.0556, 0.7798], ["O", 0.9002, 0.0279, 0.8699], ["Zr", 0.7054, 0.2146, 0.9303], ["O", 0.6382, 0.2168, 0.8426], ["O", 0.3432, 0.1367, 0.6816], ["O", 0.8159, 0.6482, 0.6798], ["O", 0.2511, 0.656, 0.8346], ["Zr", 0.6824, 0.9314, 0.8732], ["O", 0.2366, 0.8701, 0.9553], ["O", 0.0158, 0.87, 0.7328], ["O", 0.7175, 0.7586, 0.8653], ["Zr", 0.493, 0.1509, 0.7146], ["O", 0.4924, 0.3576, 0.8417], ["Zr", 0.0992, 0.4514, 0.7083], ["O", 0.5615, 0.5278, 0.9057], ["Zr", 0.7807, 0.3917, 0.8219], ["O", 0.2355, 0.1482, 0.8482], ["O", 0.4892, 0.8242, 0.7322], ["O", 0.7839, 0.5379, 0.8559], ["O", 0.0153, 0.2634, 0.7458], ["O", 0.208, 0.4162, 0.7948], ["Ta", 0.6148, 0.5096, 0.7622], ["Zr", 0.9293, 0.8409, 0.8719], ["O", 0.3801, 0.0359, 0.8288], ["O", 0.3721, 0.7083, 0.9553], ["O", 0.2288, 0.1543, 0.7292], ["O", 0.2026, 0.6447, 0.7578], ["O", 0.6901, 0.2584, 0.7849], ["O", 0.0185, 0.8637, 0.8329], ["O", 0.5925, 0.3624, 0.7351], ["O", 0.0556, 0.9942, 0.9597], ["O", 0.1141, 0.3323, 0.6798], ["O", 0.9039, 0.4104, 0.7325], ["Zr", 0.5623, 0.0659, 0.8055], ["Zr", 0.4903, 0.3499, 0.9302], ["O", 0.5315, 0.0347, 0.9578], ["Zr", 0.6329, 0.5828, 0.8373], ["O", 0.3012, 0.9437, 0.7229], ["Zr", 0.3099, 0.5852, 0.869], ["Zr", 0.4456, 0.6285, 0.7055], ["O", 0.4755, 0.7626, 0.8945], ["O", 0.6492, 0.3374, 0.9575], ["O", 0.1295, 0.5684, 0.8945], ["Zr", 0.5112, 0.6451, 0.9318], ["O", 0.8341, 0.2073, 0.9593], ["Zr", 0.6774, 0.9949, 0.7029], ["Ta", 0.3319, 0.8498, 0.7566], ["O", 0.1477, 0.8476, 0.6767], ["Zr", 0.106, 0.1807, 0.8827], ["O", 0.3429, 0.9845, 0.9004], ["Zr", 0.8291, 0.792, 0.7131], ["Ta", 0.1195, 0.4314, 0.9317], ["O", 0.4854, 0.5133, 0.6794], ["Zr", 0.2135, 0.2911, 0.7546], ["O", 0.5195, 0.0175, 0.6825], ["Ta", 0.8348, 0.2436, 0.7604], ["O", 0.9712, 0.7116, 0.8968], ["O", 0.3025, 0.5021, 0.9137], ["O", 0.6231, 0.9587, 0.8357], ["O", 0.2852, 0.6286, 0.6822], ["O", 0.4397, 0.5565, 0.8406], ["O", 0.1935, 0.3637, 0.8571], ["O", 0.0402, 0.5113, 0.9574], ["Zr", 0.7977, 0.476, 0.7052], ["O", 0.9367, 0.3845, 0.7922], ["O", 0.5914, 0.6527, 0.7399], ["O", 0.8485, 0.3866, 0.9049], ["O", 0.7059, 0.5037, 0.7989], ["O", 0.172, 0.3514, 0.9618], ["O", 0.6296, 0.0311, 0.905], ["O", 0.6494, 0.316, 0.6809], ["O", 0.9753, 0.5016, 0.6797], ["Zr", 0.1394, 0.5469, 0.7995], ["O", 0.7731, 0.9221, 0.7349], ["O", 0.9861, 0.9645, 0.682], ["O", 0.2849, 0.4715, 0.7293], ["O", 0.0761, 0.99, 0.8979], ["O", 0.1986, 0.1664, 0.7921], ["O", 0.8211, 0.1261, 0.6774], ["O", 0.4285, 0.4051, 0.7769], ["O", 0.7971, 0.6134, 0.7379], ["O", 0.6503, 0.6964, 0.7966], ["Ta", 0.1543, 0.9806, 0.704], ["O", 0.565, 0.2549, 0.9022], ["O", 0.2023, 0.8563, 0.784], ["Zr", 0.4342, 0.1722, 0.8665], ["Zr", 0.2094, 0.0215, 0.9332], ["O", 0.4866, 0.4925, 0.9619], ["O", 0.6868, 0.1584, 0.7287], ["O", 0.3523, 0.1832, 0.9598], ["Ta", 0.9493, 0.5436, 0.8818], ["Zr", 0.4172, 0.8892, 0.9272], ["O", 0.0227, 0.2664, 0.909], ["O", 0.4622, 0.0583, 0.7635], ["O", 0.308, 0.2226, 0.904]]}, "definitions": "The barrier for holes is the channel's valence edge less the insulator's, and that for electrons is the insulator's conduction edge less the channel's. By our own rule, the glass's valence edge passes over one filled level for every 20 anions, which in oxides usually puts it 0.2 to 0.7 eV under the highest, and with nitrogen can put it further. Its conduction edge passes over up to as many empty levels that are spread over fewer than ten atoms.", "run_times": ["r²SCAN and HSE06 on the channel's crystal (4 atoms): 11 s on 16 vCPUs (Intel Xeon).", "melt, quench and vibrations of the glass with PET-MAD, 6 runs (93 atoms): 1,764 to 1,951 s each on 4 vCPUs (AMD EPYC).", "r²SCAN relaxation of the glass in the DFT code, 6 runs (93 atoms): 109 to 373 s each on 16 vCPUs (AMD EPYC, Intel Xeon).", "levels of the glass in the DFT code, once with HSE06 and twice with dielectric-dependent PBE0, 6 runs (93 atoms): 173 to 375 s each on 16 vCPUs (AMD EPYC).", "melt and quench of the insulator on the channel with PET-MAD, 10 runs (270 atoms): 795 to 1,571 s each on 16 vCPUs (AMD EPYC, Intel Xeon).", "r²SCAN relaxation of the stack in the DFT code, 10 runs (360 atoms): 371 to 1,158 s each on 16 vCPUs (AMD EPYC, Intel Xeon)."]}